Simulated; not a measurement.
{"formula": "BaCu3Sb2", "space_group": "C2/m", "property": "relaxed structure and formation energy", "method": {"name": "r²SCAN", "program": "dft", "known_error": "On compounds other than oxides and halides in our tests, it missed measured formation enthalpies by 0.06 eV per atom and volumes by 1.6% on average. Its competing phases and elements may have used any of our builds. Put on one zero, their energies agreed within 0.13 meV per atom in nine of ten, but about one magnetic run in fifty ended in another state."}, "notes": ["The values with spin–orbit coupling rest on a further run, with no atom moved. All the others leave it out.", "The hull is built from a list of measured and predicted phases of these elements, in the same method. Most of those were relaxed by a learned potential and then loosely by DFT, which in a few left the potential's cell as it was.", "In our tests the cohesive energies of 22 transition metals missed by 0.4 eV per atom on average, and a compound carries its elements' errors in proportion.", "The states at the Fermi level are averaged over about 0.1 eV.", "A label such as Cu1 counts that element's sites, in the structure's order.", "The formation energy is relative to bcc Ba, fcc Cu and rhombohedral Sb.", "Our list of phases has no other structure of this formula, so none was compared."], "caution": "Some of these results are doubtful; see the notes after them.", "structure": {"cell": {"a": 16.476, "b": 4.359, "c": 8.171, "beta": 113.54}, "sites": [["Ba", "4i", 0.1463, 0, 0.0734], ["Cu", "4i", 0.0316, 0, 0.3897], ["Cu", "4i", 0.3049, 0, 0.5337], ["Cu", "4i", 0.4181, 0, 0.3981], ["Sb", "4i", 0.1866, 0, 0.6694], ["Sb", "4i", 0.4768, 0, 0.7808]], "relaxed_in": "r²SCAN", "before_relaxation": {"source": "a calculated one from the Alexandria database", "space_group": "C2/m", "cell": {"a": 16.571, "b": 4.403, "c": 8.19, "beta": 113.82}, "sites": [["Ba", "4i", 0.1487, 0, 0.0772], ["Cu", "4i", 0.0263, 0, 0.3813], ["Cu", "4i", 0.3052, 0, 0.5361], ["Cu", "4i", 0.4182, 0, 0.3937], ["Sb", "4i", 0.1842, 0, 0.6673], ["Sb", "4i", 0.4768, 0, 0.7875]]}}, "values": {"formation_energy_eV_per_atom": -0.413, "energy_above_hull_meV_per_atom": 44, "cohesive_energy_eV_per_atom": 3.55, "band_gap_eV": 0.0, "states_at_fermi_level_per_eV_per_atom": 0.27, "unenhanced_sommerfeld_coefficient_mJ_per_K2_per_mol_of_atoms": 0.64, "density_g_per_cm3": 7.06, "volume_Å3_per_atom": 22.42, "magnetic_order": "none", "formation_energy_with_spin_orbit_eV_per_atom": -0.413, "band_gap_with_spin_orbit_eV": 0.0, "states_at_fermi_level_with_spin_orbit_per_eV_per_atom": 0.27, "dimensions_of_bonding": 3, "is_polar": false, "nearest_neighbours_Å": {"Cu–Cu": 2.41, "Cu–Sb": 2.56, "Ba–Sb": 3.48}, "neighbours": {"Ba": "7 Sb at 3.48 to 3.62 Å and 5 Cu at 3.62 to 3.76 Å", "Cu1": "5 Cu (1 at 2.41, 2 at 2.70 and 2 at 2.89 Å), 3 Sb (2 at 2.56 and 1 at 2.66 Å) and 2 Ba at 3.75 and 3.76 Å [2 more Cu at 3.32 Å]", "Cu2": "3 Cu (1 at 2.52 and 2 at 2.74 Å), 4 Sb (1 at 2.60, 1 at 2.74 and 2 at 2.78 Å) and 3 Ba (1 at 3.62 and 2 at 3.69 Å) [2 more Cu at 3.32 Å]", "Cu3": "6 Cu at 2.52 to 2.89 Å and 4 Sb (1 at 2.68, 2 at 2.70 and 1 at 2.88 Å)", "Sb1": "6 Cu at 2.60 to 2.78 Å and 3 Ba (2 at 3.48 and 1 at 3.62 Å) [1 more Cu at 3.43 Å]", "Sb2": "5 Cu at 2.56 to 2.88 Å, 1 Sb at 3.35 Å and 4 Ba (2 at 3.49 and 2 at 3.60 Å)"}, "lowest_mixture_of_other_formulas": [{"formula": "BaCu2Sb2", "space_group": "C2/m", "share_of_atoms": 0.833, "formation_energy_eV_per_atom": -0.549, "structure_is_by_analogy": true}, {"formula": "Cu", "share_of_atoms": 0.167}], "energy_above_that_mixture_meV_per_atom": 44}, "notes_on_the_results": {"notes": ["DFT reaches this structure both by itself and after a learned potential has taken the relaxation's first steps. No distortion of lower symmetry was looked for, except any that an order of spins or orbitals brings, so the crystal may be unstable against one.", "In a separate calculation of its elastic constants at 0 K, a strain lowered the structure's energy, so it came out mechanically unstable. These values are for it undistorted.", "The relaxed crystal is itself among the listed phases, one from Alexandria.", "No lower state came from starting with parallel spins.", "Its electrons could fill whole bands, but these overlap the next by at least 1.41 eV."]}, "run_times": {"relaxation_and_ground_state": ["The learned potential PET-MAD, first guess at the structure, which DFT may not use (12 atoms): 15 s on 4 vCPUs (AMD EPYC).", "r²SCAN single point, 3 runs (12 atoms): from 19 s (135 k-points, light settings) to 24 s (36 k-points, spin-polarised) on 4 vCPUs (AMD EPYC), summing to 64 s.", "r²SCAN single point, 3 runs (12 atoms): from 10 s (135 k-points, spin-polarised, light settings) to 22 s (384 k-points) on 16 vCPUs, summing to 47 s.", "r²SCAN relaxation, 3 runs (12 atoms): from 10 s (60 k-points, 4 steps) to 30 s (160 k-points, 8 steps) on 16 vCPUs (AMD EPYC), summing to 67 s.", "r²SCAN single point with band energies (12 atoms, 200 k-points, bands at 239 k-points): 24 s on 16 vCPUs (AMD EPYC).", "r²SCAN single point with density of states (12 atoms, 80 k-points, 640-point k-mesh for the density of states): 19 s on 16 vCPUs (AMD EPYC).", "r²SCAN+SOC single point with density of states (12 atoms, 80 k-points, 640-point k-mesh for the density of states): 2.1 min on 16 vCPUs (Intel Xeon).", "Together these used 80 vCPU-minutes."]}}